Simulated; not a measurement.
{"fragment": "NO", "formula": "NO", "covered_by": "(EtCp)*, 3 in the cell, or 1.9 a nm²", "abbreviations": {"EtCp": "ethylcyclopentadienyl, C7H9"}, "face": "Ir(111)", "about": "Part of a network of reactions for the thermal atomic layer deposition of Ir on itself. The slab was cut from the crystal at rev-vdW-DF2's lattice (a = 3.859 Å), and is 11.1 Å thick, with its lowest 67% of atoms held. In rev-vdW-DF2's tests of this slab with Cl, CO and an adatom, a finer k-mesh than the energies' moved an energy of adsorption by up to 0.02 eV (1.0%), a wider cell (where the site was the same) by 0.05 eV (2.3%), and more held layers by 0.06 eV (2.9%), where the percentages are of those energies' mean size.", "method": "Plane-wave PAW DFT in our DFT code. rev-vdW-DF2 made the structures and vibrations, from starts that learned potentials proposed, and r²SCAN+rVV10, optB88-vdW and RPBE are single points on those structures. optB88-vdW is close kin to rev-vdW-DF2, so their agreement shows little. RPBE has no dispersion, so it binds large fragments too weakly, to the slab and to each other. A star marks what is adsorbed. Energies are electronic, with no zero-point energy unless they say so. PET-MAD ran with D3 dispersion. The slab is Ir150, with its lowest 100 atoms held, in a cell of 1.61 nm² by 30 Å, with a dipole correction. Its k-mesh is 2×2 shifted for structures and 3×3 shifted for energies, which are extrapolated from a Gaussian smearing of 0.2 eV. Each energy had a search for lower electronic states. rev-vdW-DF2's also tested for a magnet, and the other methods have spin only where it found one. In a bond or a structure the slab's atoms are marked (s) and the layer's (l), and z is from the slab's highest atom under the layer alone. Atoms count as bonded within 1.22 times the sum of their covalent radii plus 0.1 Å, and hollows of different stacking aren't told apart. Wavenumbers are with the slab held still, so by the reduced mass the stretch of a bond to one of its atoms is too low, by up to about half where that atom is much the lighter. The layer is held still too, so the stretch of a heavy atom's bond to one of its light atoms can be several times too low. The layer's copies are spectators, and whatever the equation names is added to them. Every structure has that same count, which stay whole on the slab but are arranged anew, and its energy is taken against the layer alone, as its own search arranged it, which needn't be the lowest way. What is added can squeeze the spectators into the rest of a small cell, which can cost more than on a wide face at this coverage. Only a metal atom that is added, bare or in a complex, may bond to spectators, and not if one of its ligands is their like. Any other bond to one counts as another species, and so as another step. Whether such a layer would form, or last at a process's temperature, isn't tested here.", "the_layer_alone_in_rev-vdW-DF2": {"copies_by_their_bonds": {"C to 1 Ir (×5)": 3}}, "known_errors": ["Against 9 binding energies of H, O and small molecules on Ru, Rh and Ir, derived from measurements, the mean absolute error was 0.33 eV (29% of the mean size) in rev-vdW-DF2, 0.49 (43%) in r²SCAN+rVV10, 0.33 (29%) in optB88-vdW and 0.29 (25%) in RPBE. In rev-vdW-DF2, all of them were too strong. RPBE's error is mostly that of NH₃ and two alkanes, which it binds too weakly or not at all. In rev-vdW-DF2, 7 differences between them of over 0.2 eV (0.61 on average) were 25% off, and 100% had the right sign. So rev-vdW-DF2 missed our pass mark (0.2 eV and 25%, with differences under 50% off and 85% right in sign). Trends between faces are barely tested. No measured case had a halogen, a precursor or a large ligand, or was on Mo or a compound.", "That check is of clean faces. Among spectators only two values were checked, water's binding among O on Ru and CO's barrier to burning among O on Rh (with 0.44 of a layer, against the measured 0.5), and the mean absolute error was 0.18 eV (20% of the mean size) in rev-vdW-DF2, 0.33 (37%) in r²SCAN+rVV10, 0.18 (21%) in optB88-vdW and 0.27 (30%) in RPBE. These are too few for a pass.", "A lower arrangement may exist. A fragment that is no step's reactant has seldom had such a start.", "Of 161 random states and tops on covered faces, a search twice as long from another seed found one lower by over 0.1 eV for 29 (18%), by 1.12 eV at most, and only a higher one for 25. It found one for 1 of the 2 that had none.", "In 14 random cases with no spin in the narrower cells, VASP's r²SCAN+rVV10 gave the saddles' heights over their two ends within 0.008 eV of this program's on average (1.0% of their mean size), and 0.04 eV at worst."], "search": "The learned potential PET-MAD relaxed 73 starts, and then 32 changes to the lowest. Some were set aside, as it bonded to a spectator (2 starts). Another learned potential relaxed the lowest again. DFT relaxed 4 of the proposed structures.", "reaction": "NO(g) → NO*", "its_energy_eV": {"covered": {"rev-vdW-DF2": -2.32, "r²SCAN+rVV10": -2.35, "optB88-vdW": -2.25, "RPBE": -1.51, "range": "0.84 eV, 40% of their mean size (0.10 eV without RPBE)", "signs": "agree"}, "clean": {"rev-vdW-DF2": -2.24, "r²SCAN+rVV10": -2.26, "optB88-vdW": -2.15, "RPBE": -1.55}}, "rise_from_the_clean_face_eV": {"rev-vdW-DF2": -0.09, "r²SCAN+rVV10": -0.09, "optB88-vdW": -0.1, "RPBE": 0.04, "range": "0.14 eV, of values near zero (0.01 eV without RPBE)", "signs": "differ, but only by RPBE's"}, "in_rev-vdW-DF2": {"bonded": "N to 3 Ir", "bonded_on_the_clean_face": "N to 3 Ir", "bonds_to_the_slab_Å": {"N1–Ir(s)": [2.06, 2.07, 2.08]}, "own_bonds_Å": {"N1–O2": 1.24}, "bader_charge_e": -0.66, "bader_charges_e": {"N1": -0.19, "O2": -0.47}, "work_function_eV": {"the_layer_alone": 3.83, "with_it": 3.99}, "wavenumbers_cm-1": "160 163 342 418 424 1355", "to_the_nearest_spectators_Å": ["O2–H(l) 2.68", "O2–H(l) 2.79", "O2–H(l) 3.27"], "structure_Å": "N1 0.00 0.00 1.12; O2 0.03 0.02 2.36; Ir(s) -1.38 -0.84 -0.18; Ir(s) 1.36 -0.79 -0.23; Ir(s) 0.01 1.58 -0.21; H(l) -1.59 2.14 2.40; H(l) 2.80 -0.29 2.45; H(l) 2.03 2.60 2.32"}, "notes": ["Some of the clean face's values are from a cell of another width."], "run_times": ["a search for a fragment's layers with the learned potential PET-MAD (262 atoms): 4,219 s on 16 vCPUs (AMD EPYC).", "anneals by molecular dynamics, and relaxations with a learned potential, and not DFT (198 atoms): 129 s on one shared H100.", "relaxations with a learned potential, and not DFT, 2 runs (198 to 200 atoms): 1 to 2 s each on one shared H100.", "rev-vdW-DF2 relaxation of a slab in our DFT code, 9 runs (198 to 200 atoms): 283 to 866 s each on 16 vCPUs (AMD EPYC, Intel Xeon).", "a run of our DFT code that needed more memory, 4 runs (198 to 200 atoms): 231 to 375 s each on 16 vCPUs (AMD EPYC).", "rev-vdW-DF2 single point on a slab in our DFT code, with a search for lower electronic states, 4 runs (198 to 200 atoms): 707 to 1,059 s each on 32 vCPUs (AMD EPYC).", "a search for a fragment's poses with the learned potential PET-MAD (152 atoms): 280 s on 16 vCPUs (AMD EPYC).", "a search for a fragment's poses among spectators with the learned potential PET-MAD (200 atoms): 793 s on 16 vCPUs (Intel Xeon).", "r²SCAN+rVV10 single point on a slab in our DFT code, with a search for lower electronic states, 3 runs (198 to 200 atoms): 974 to 1,107 s each on 16 vCPUs (AMD EPYC, Intel Xeon).", "optB88-vdW single point on a slab in our DFT code, with a search for lower electronic states, 3 runs (198 to 200 atoms): 288 to 532 s each on 16 vCPUs (AMD EPYC, Intel Xeon).", "RPBE single point on a slab in our DFT code, with a search for lower electronic states, 3 runs (198 to 200 atoms): 227 to 311 s each on 16 vCPUs (AMD EPYC, Intel Xeon).", "rev-vdW-DF2 single point on a slab in our DFT code, with a search for lower electronic states, 2 runs (198 atoms): 130 to 209 s each on 16 vCPUs (AMD EPYC, Intel Xeon).", "rev-vdW-DF2 force constants of an adsorbate by finite differences in our DFT code (200 atoms): 683 s on 16 vCPUs (AMD EPYC)."]}